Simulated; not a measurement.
{"formula": "Ba4In2Te2Se5", "space_group": "P4/mbm", "property": "point defect", "of": {"defect": "Sn on In's site"}, "method": {"name": "DD-RSH-CAM supercell at one k-point, with the atoms held where r²SCAN+rVV10 left them after a search in PBEsol, and corrected for its size", "program": "VASP 6.6.1, with our DFT code for the band gap and the permittivities, and pydefect 0.10.1 for the correction", "known_error": "Seventeen donors' levels were 0.19 eV from measured ones on average, but the six deeper than 0.1 eV were 0.4 off and the worst 1.7."}, "notes": ["Charges from +1 to −1 were calculated, in a supercell of 52 atoms whose images lie 12.2 Å apart. There, at one mean-value k-point, away from Γ, VASP relaxed eleven defect structures with PBEsol, and then, with r²SCAN+rVV10, the best at each charge that the defect held. A relaxation stops, often at its first step in the second functional, once it is predicted to gain under 4 meV more in the first or 8 meV in the second, and that gain is counted. One that runs out of steps may have up to 50 meV left. The size correction (after Kumagai and Oba) uses a static permittivity of 13.3 to 14.2 by axis.", "Only the nearest neighbours are listed, so longer bonds may be left out.", "The remaining notes are on the crystal's structure and ground state.", "The gap in r²SCAN+rVV10 is typically 20 to 30% too narrow, by our tests.", "With spin–orbit coupling a gap in r²SCAN+rVV10 is usually too narrow, so it needn't be nearer the real one than the gap without."], "caution": "Some of these results are doubtful; see the notes after them.", "structure": {"cell": {"a": 8.605, "c": 11.338}, "sites": [["Ba", "4e", 0, 0, 0.2867], ["Ba", "4g", 0.155, 0.655, 0], ["In", "4f", 0, 0.5, 0.345], ["Te", "4h", 0.1815, 0.6815, 0.5], ["Se", "2a", 0, 0, 0], ["Se", "8k", 0.3408, 0.8408, 0.1977]], "relaxed_in": "r²SCAN+rVV10", "starting_structure": "a calculated one from the Materials Project"}, "values": {"host_band_gap_eV": 3.08, "stable_charges": [1, 0, -1], "transition_levels": [{"charges": "+1/0", "above_valence_band_eV": 1.8, "below_conduction_band_eV": 1.28}, {"charges": "0/-1", "above_valence_band_eV": 1.96, "below_conduction_band_eV": 1.12}]}, "ground_state": {"method": "r²SCAN+rVV10", "program": "our DFT code", "energy_above_hull_meV_per_atom": 0, "magnetic_order": "none"}, "notes_on_the_results": {"notes": ["VASP then ran DD-RSH-CAM on three of the defect's structures and on the perfect cell, with the atoms held. Those are the states that were stable in r²SCAN or might become so, and the hybrid hasn't tested any other charge. The valence-band top is the perfect cell's highest level, moved by r²SCAN's step from its k-point to the true top, and the gap of 3.1 eV is DD-RSH-CAM's by our DFT code. These values leave out spin–orbit coupling, which narrows the ground state's gap by 0.14 eV. DD-RSH-CAM's share of exact exchange falls from 100% at short range to 16% at long range, which is the inverse of the crystal's electronic permittivity, and is half way between at 0.4 Å.", "As the Fermi level rises through the gap, the defect's charge goes from +1 to 0, then −1. (+1/0) lies 1.80 eV above the valence-band top and 1.28 eV below the conduction-band bottom. (0/−1) lies 1.96 eV above the valence-band top and 1.12 eV below the conduction-band bottom.", "Counting from the valence-band top, the study from r²SCAN+rVV10's energies, in HSE06's gap of 2.7 eV, has (+1/0) at 1.43 eV; (0/−1) at 1.68 eV. That puts (+1/0) 1.24 eV and (0/−1) 0.99 eV below HSE06's conduction-band bottom.", "At a charge of +1, it has 2 Se at 2.51 Å and 2 Te at 2.80 Å, where In had 2 Se at 2.56 Å and 2 Te at 2.82 Å. At a charge of 0, with one unpaired electron and 69% of the atoms' spin on one Sn and two Te, it has 2 Se at 2.59 Å and 2 Te at 2.96 Å, where In had 2 Se at 2.56 Å and 2 Te at 2.82 Å. At a charge of −1, it has 2 Se at 2.66 Å and 2 Te at 3.10 to 3.16 Å, where In had 2 Se at 2.56 Å and 2 Te at 2.82 Å.", "The charge 0 is stable by only 0.08 eV, which is within this method's error, so it may not be stable at all.", "The remaining notes are on the crystal's structure and ground state.", "The ground state's band edges weren't searched for again with spin–orbit coupling, so its gap with that may be too wide."]}, "run_times": {"this_property": ["Our DFT code, r²SCAN DFPT permittivity and Born charges with their ground state (26 atoms, 36 k-points, further k-points of its own for the field's response): 73 s on 16 vCPUs (Intel Xeon).", "Our DFT code, RPA@r²SCAN dielectric matrix at one q-point with its ground state (26 atoms, 1 k-point, 3,502 empty bands, 100 eV screening cutoff): 90 s on 16 vCPUs (AMD EPYC).", "Our DFT code, DD-RSH-CAM single point (26 atoms, 18 k-points): 1.8 min on 32 vCPUs (AMD EPYC).", "Our DFT code, DD-RSH-CAM's screened stand-in single point with band energies (26 atoms, 18 k-points, bands at 3 k-points): 5.2 min on 32 vCPUs (AMD EPYC).", "Our DFT code, r²SCAN single point, 2 runs (26 atoms): 15 s (18 k-points) and 37 s (54 k-points) on 4 vCPUs (Intel Xeon 6975P-C).", "Our DFT code, r²SCAN single point with band energies, 3 runs (26 atoms, 18 k-points): from 27 s (bands at 4 k-points) to 97 s (bands at 16 k-points) on 4 vCPUs, summing to 2.8 min.", "Our DFT code, r²SCAN single point with band energies (26 atoms, 18 k-points, bands at 25 k-points): 4 s on one H100 GPU.", "Our DFT code, HSE06 single point with band energies (26 atoms, 18 k-points, bands at 3 k-points): 3.9 min on 32 vCPUs (AMD EPYC).", "Our DFT code, r²SCAN single point with band energies (26 atoms, 32 k-points, bands at 4 k-points): 33 s on 4 vCPUs (Intel Xeon 6975P-C).", "Our DFT code, r²SCAN DFPT Γ-point phonons, permittivity and Born charges with their ground state (26 atoms, 36 k-points, further k-points of its own for the field's response): 2.1 min on 16 vCPUs (AMD EPYC).", "pydefect, finite-size charge corrections, 12 runs: 2 to 3 s each on 4 vCPUs (AMD EPYC), summing to 27 s.", "Its runs, timed or not, include those on the perfect crystal, and the semilocal search for the defect's structures."]}}